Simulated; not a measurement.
{"formula": "RaSbO2Cl", "space_group": "Cmcm", "property": "Mössbauer parameters", "of": {"nucleus": "121Sb"}, "method": {"name": "r²SCAN", "program": "dft", "known_error": "In our tests its isomer shifts missed 16 measured ones by 0.5 mm/s on average, and its quadrupole couplings missed 83 measured ones of various elements, three of them Sb's, by 10% in the median."}, "notes": ["The parameters are for atoms at rest. Velocities are for the γ ray of 37.13 keV. The coupling is eQVzz, for the ground level's tabulated quadrupole moment Q of −543 mb (Stone, IAEA, INDC(NDS)-0833, 2021).", "The isomer shift is against InSb, from the density at the nucleus by a straight line that is fitted to the measured shifts of 16 sites. In our tests that line put InSb itself at +0.47 mm/s, and not at zero. How well it ranks similar crystals hasn't been tested.", "Spin–orbit coupling is left out, which can move the gradients at and beside Sb. In our tests it moved some heavy elements' by next to nothing, and Bi's in Bi₂Se₃ by over half.", "The remaining notes are on the crystal's structure and ground state.", "Nearly all the compounds of Ra from which the hull is built are copies of like elements' compounds, so a missing competing phase is likelier than usual.", "The gap in r²SCAN is typically 20 to 30% too narrow, by our tests."], "values": {"sites": {"Sb": {"isomer_shift_mm_per_s": -2.32, "quadrupole_coupling_mm_per_s": 13.08, "Vzz_1e21_V_per_m2": -29.8, "asymmetry": 0.29, "Vzz_axis": "along b"}}}, "structure": {"cell": {"a": 5.993, "b": 13.448, "c": 5.574}, "sites": [["Ra", "4c", 0, 0.1295, 0.25], ["Sb", "4c", 0, 0.4345, 0.25], ["O", "8e", 0.2876, 0, 0], ["Cl", "4c", 0, 0.7482, 0.25]], "relaxed_in": "r²SCAN", "starting_structure": "a guess, made by putting other elements into another crystal's structure, with its cell estimated from like compounds, by learned potentials and a fit to DFT's volumes"}, "ground_state": {"method": "r²SCAN", "program": "dft", "energy_above_hull_meV_per_atom": 0, "magnetic_order": "none"}, "notes_on_the_results": {"notes": ["By Löwdin's projections, Sb's valence shell holds 1.56 s and 1.97 p electrons, of which the p orbital along the axis of Vzz holds 0.90 electrons, and the two across it 0.53 each on average. These counts move charge from anions to cations, so they compare only between sites with like neighbours, and to about 0.03 electron. In our tests such counts followed large changes of a gradient, but not always those of about 10%. In a few test crystals an s electron was worth about −19 mm/s of shift, and a p electron +1."]}, "run_times": {"this_property": ["r²SCAN single point with electric field gradients (10 atoms, 160 k-points): 26 s on 4 vCPUs (Intel Xeon).", "r²SCAN single point (10 atoms, 160 k-points): 37 s on 4 vCPUs (Intel Xeon).", "Together these used 4.2 vCPU-minutes."]}}